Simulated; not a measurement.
{"formula": "KHf2(AsO4)3", "space_group": "R-3c", "property": "Bader charges", "method": {"name": "r²SCAN, with Bader's analysis of the density", "program": "our DFT code", "known_error": "In our tests on over 100 crystals, our DFT code's and VASP's mean charges of an element differed by 0.01 e in the median, and by about 0.3 e at most, in perchlorates, where our DFT code's match a calculation with all the electrons."}, "notes": ["A Bader charge is not an oxidation state: in a salt it's usually smaller, and in an alloy it also counts how the atoms share the space.", "Our own script averages the atoms' charges, and gives any maximum of the density on a bond between two like atoms of a non-metal or metalloid to those atoms.", "The values leave out spin–orbit coupling.", "The remaining notes are on the crystal's structure and ground state.", "The gap in r²SCAN is typically 20 to 30% too narrow, by our tests."], "values": {"mean_charges_e": {"K": 0.9, "Hf": 2.84, "As": 2.94, "O": -1.28}, "mean_basin_volumes_Å3": {"K": 21.6, "Hf": 9.9, "As": 7.8, "O": 17.7}}, "structure": {"cell": {"a": 9.08, "c": 24.404}, "sites": [["K", "6b", 0, 0, 0], ["Hf", "12c", 0, 0, 0.1473], ["As", "18e", 0.2846, 0, 0.25], ["O", "36f", 0.0282, 0.1906, 0.9058], ["O", "36f", 0.0438, 0.2048, 0.1945]], "relaxed_in": "r²SCAN", "starting_structure": "a calculated one from the Materials Cloud three-dimensional crystals database, as copied in the data set Massive Atomic Diversity"}, "ground_state": {"method": "r²SCAN", "program": "our DFT code", "energy_above_hull_meV_per_atom": 0, "magnetic_order": "none"}, "notes_on_the_results": {"notes": ["The basins leave out 5% of the cell, where the density is under 0.001 electrons per bohr³."]}, "run_times": {"this_property": ["Our DFT code, r²SCAN single point with Bader charges (36 atoms, 4×4×4 k-mesh): 19 s on 16 vCPUs (AMD EPYC)."]}}